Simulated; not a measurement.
{"formula": "CsRbCd2Sb2", "space_group": "P-3m1", "property": "orbital make-up of the electronic states", "method": {"name": "r²SCAN+rVV10, with Löwdin's projections of the states", "program": "our DFT code", "known_error": "In our tests on 61 crystals, our DFT code and VASP agreed within 0.05 eV on a centre and 1 point on a share nine times in ten, but another choice of orbitals often changes a share by 10 to 60% of itself, and typically moves a centre by 0.1 eV, or by 0.3 for an early metal's d and 0.7 for a metal's p."}, "notes": ["Our DFT code projects the states on free atoms' orbitals, made orthogonal by Löwdin's method, and our own script averages over energy, so counts and shares are approximate.", "A shell's centre is the mean energy of the middle 80% of its filled states, over all its element's atoms, and its marks are the means around their 10% and 90% points. Its count includes its share of the bonds, so a formally empty shell has one too.", "In our tests against measurement (in arXiv:1505.05245 and arXiv:2007.11150), r²SCAN put the d states of Zn and Cd 1.6 to 3.2 eV too high.", "Energies are from the valence-band top, and states are counted down to −17 eV. A shell may have gaps between its marks, so its centre is a mean and needn't be a level. Weight in a distant band can pull a mark far out, and the centre too.", "The shares of the highest filled and the lowest empty state are means over any states that are degenerate with them. Those within 0.3 eV can differ, since a flatter band nearby can outweigh that state.", "The empty d shell of Cs isn't projected on, so the other atoms' shares take in part of that weight.", "These states are calculated without spin–orbit coupling, which would split Cs 5p, Rb 4p and Sb 5p, and could mix or swap the make-up of the band edges.", "The remaining notes are on the crystal's structure and ground state.", "The ground state's two gaps alone don't show whether spin–orbit coupling has inverted the bands.", "With spin–orbit coupling a gap in r²SCAN+rVV10 is usually too narrow, unless the bands are inverted, so it needn't be nearer the real one than the gap without."], "caution": "Some of these results are doubtful; see the notes after them.", "structure": {"cell": {"a": 4.839, "c": 11.241}, "sites": [["Cs", "1a", 0, 0, 0], ["Rb", "1b", 0, 0, 0.5], ["Cd", "2d", "1/3", "2/3", 0.2628], ["Sb", "2d", "1/3", "2/3", 0.7405]], "relaxed_in": "r²SCAN+rVV10", "starting_structure": "a calculated one from the Open Quantum Materials Database"}, "values": {"filled_shells": {"Cs 5p": {"electrons_per_atom": 6.0, "centre_eV": -9.34, "lower_mark_eV": -9.7, "upper_mark_eV": -8.9}, "Rb 4p": {"electrons_per_atom": 6.0, "centre_eV": -11.75, "lower_mark_eV": -11.8, "upper_mark_eV": -11.7}, "Cd 4d": {"electrons_per_atom": 10.0, "centre_eV": -8.93, "lower_mark_eV": -9.4, "upper_mark_eV": -8.4}, "Sb 5s": {"electrons_per_atom": 1.8, "centre_eV": -8.69, "lower_mark_eV": -9.9, "upper_mark_eV": -6.0}, "Sb 5p": {"electrons_per_atom": 4.6, "centre_eV": -1.58, "lower_mark_eV": -4.2, "upper_mark_eV": -0.6}}, "shares_within_0.3_eV_of_the_valence_band_top_percent": {"Sb 5p": 88, "Cd 4d": 3, "the rest": 9}, "shares_within_0.3_eV_of_the_conduction_band_bottom_percent": {"Sb 5s": 32, "Sb 5p": 8, "Cd 4d": 1, "the rest": 60}, "shares_of_the_highest_filled_state_percent": {"Sb 5p": 89, "Cd 4d": 3, "the rest": 8}, "shares_of_the_lowest_empty_state_percent": {"Sb 5s": 40, "the rest": 60}}, "ground_state": {"method": "r²SCAN+rVV10", "program": "our DFT code", "energy_above_hull_meV_per_atom": 15, "magnetic_order": "none"}, "notes_on_the_results": {"notes": ["The highest energy at which Cs 5p holds most of the states is −9.18 eV, and the next band begins 0.15 eV above that. The highest energy at which Rb 4p holds most of the states is −11.68 eV, and the next band begins 1.50 eV above that.", "At the conduction-band bottom the band is so light that few k-points lie near it, so the shares within 0.3 eV of it may be off by 10 points.", "The rest of the states lies in shells that aren't named, such as most elements' outer s, or in no orbital, as between the atoms. At the conduction-band bottom it is so large that the named shells are a poor description. Most metals' empty p shells aren't projected on, so their neighbours' counts and shares take in part of that weight.", "The remaining notes are on the crystal's structure and ground state.", "In r²SCAN+rVV10, a gap as narrow as this crystal's is often half the real one, or less."]}, "run_times": {"this_property": ["Our DFT code, r²SCAN+rVV10 single point with density of states (6 atoms, 147 k-points, 845-point k-mesh for the density of states): 12 s on 16 vCPUs (Intel Xeon)."]}}